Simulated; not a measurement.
{"formula": "CaSc2S4", "space_group": "Pnma", "property": "point defect", "of": {"defect": "Li on Ca's site"}, "method": {"name": "HSE06 supercell at one k-point, with the atoms held where r²SCAN left them after a search in PBEsol, and corrected for its size", "program": "VASP 6.6.1, with our DFT code for the band gap and the permittivities, and pydefect 0.10.1 for the correction", "known_error": "Only two deep acceptors' levels were checked, which were 0.06 and 0.13 eV deeper than measured; it binds localised holes less deeply than our study in r²SCAN, by up to 2 eV in the widest gaps."}, "notes": ["Charges from +1 to −1 were calculated, in a supercell of 84 atoms whose images lie 11.2 Å apart. There, at one mean-value k-point, away from Γ, VASP relaxed ten defect structures with PBEsol, and then, with r²SCAN, the best at each charge that the defect held. A relaxation stops, often at its first step in the second functional, once it is predicted to gain under 4 meV more in the first or 8 meV in the second, and that gain is counted. One that runs out of steps may have up to 50 meV left. The size correction (after Kumagai and Oba) uses a static permittivity of 17.9 to 20.0 by axis.", "Only the nearest neighbours are listed, so longer bonds may be left out.", "A shallow level's depth isn't the hybrid's own, since the model takes its mass and permittivity from the study in r²SCAN.", "The remaining notes are on the crystal's structure and ground state.", "The gap in r²SCAN is typically 20 to 30% too narrow, by our tests."], "values": {"host_band_gap_eV": 2.27, "stable_charges": [0, -1], "further_charges_may_be_stable": true, "transition_levels": [{"charges": "0/-1", "above_valence_band_eV": 0.03, "below_conduction_band_eV": 2.24, "kind": "shallow acceptor"}]}, "structure": {"cell": {"a": 11.541, "b": 3.735, "c": 13.491}, "sites": [["Ca", "4c", 0.2399, 0.25, 0.1668], ["Sc", "4c", 0.0574, 0.25, 0.3879], ["Sc", "4c", 0.0857, 0.25, 0.9033], ["S", "4c", 0.0916, 0.25, 0.5748], ["S", "4c", 0.298, 0.25, 0.831], ["S", "4c", 0.3747, 0.25, 0.533], ["S", "4c", 0.4668, 0.25, 0.285]], "relaxed_in": "r²SCAN", "starting_structure": "a measured one from the Crystallography Open Database"}, "ground_state": {"method": "r²SCAN", "program": "our DFT code", "energy_above_hull_meV_per_atom": 0, "magnetic_order": "none"}, "notes_on_the_results": {"notes": ["VASP then ran HSE06 on two of the defect's structures and on the perfect cell, with the atoms held. Those are the states that were stable in r²SCAN or might become so, and the hybrid hasn't tested any other charge. The valence-band top is the perfect cell's highest level, moved by r²SCAN's step from its k-point to the true top, and the gap of 2.3 eV is HSE06's by our DFT code.", "As the Fermi level rises through the gap, the defect's charge goes from 0 to −1. (0/−1) is shallow: no deeper state of its hole was found, and a hydrogen-like model with a calculated band mass of 0.79 free-electron masses binds it by roughly 0.03 eV. No positive state was found to be stable in the gap (but no starting structure put a second hole into the first one's distortion).", "Counting from the valence-band top, the study from r²SCAN's energies, in the same gap, has (0/−1) at 0.04 eV. That study's energy at a charge of 0 isn't plain r²SCAN's, whose self-interaction tends to spread a carrier. The trapped hole's energy is taken from its orbital, as calculated in the same structure without that carrier.", "At a charge of −1, it has 5 S at 2.51 to 2.98 Å, where Ca had 8 S at 2.91 to 3.22 Å (of which 3 S are now 3.59 to 3.97 Å away), and lies 0.8 Å off the site."]}, "run_times": {"this_property": ["Our DFT code, r²SCAN single point (28 atoms, 20 k-points): 19 s on 4 vCPUs (Intel Xeon 6975P-C).", "Our DFT code, HSE06 single point with band energies (28 atoms, 24 k-points, bands at 2 k-points): 3.5 min on 32 vCPUs (AMD EPYC).", "Our DFT code, r²SCAN single point with band energies (28 atoms, 48 k-points, bands at 4 k-points): 11 s on 16 vCPUs (AMD EPYC).", "Our DFT code, r²SCAN DFPT Γ-point phonons, permittivity and Born charges with their ground state (28 atoms, 24 k-points, further k-points of its own for the field's response): 3.0 min on 16 vCPUs (AMD EPYC).", "pydefect, finite-size charge corrections, 22 runs: 2 to 3 s each on 4 vCPUs, summing to 48 s.", "Its runs, timed or not, include those on the perfect crystal, and the semilocal search for the defect's structures."]}}